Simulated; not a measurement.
{"material": "HfO2 with Al on 12.5% of the cation sites and Mo on 6.25% of the cation sites, stress-free", "series": ["Fluorite oxides with 4 Al on cation sites and 2 Mo on cation sites, in a cell of 32 formula units, stress-free: the host changes", "HfO2 with 2n Al on cation sites and n Mo on cation sites, in a cell of 32 formula units, stress-free: the number n changes", "HfO2 with 4 X on cation sites and 2 Mo on cation sites, in a cell of 32 formula units, stress-free: the element X changes"], "method": "Plane-wave PAW DFT in our DFT code, with static nuclei, in a neutral periodic cell of 32 formula units, Hf26Al4Mo2O64. Structures were searched with the learned potential PET-MAD, which also proposed the steps, and relaxed on r²SCAN+rVV10's forces at the k-point (¼, ¼, ¼). Values in r²SCAN, PBEsol and LDA are each relaxed again in that functional, on its own lattice, and HSE06's are single points on the r²SCAN+rVV10 structures. Energies, gaps and charges are taken on four k-points that include Γ, after a search for lower electronic states, which also tries spin in the main method, and in the others if the gap is narrow. A gap is between the last filled and the first empty level there, a defect's included. The smooth cutoff is centred at 570 eV, or 510 eV in HSE06. The cell's edges are free and its angles held, but for the monoclinic phase's own. The polar phase's long axis is a, its polar and spacer layers alternate along b, and its polar axis is c. Space groups are those of the pure oxides. Each phase was tested for a plateau by relaxing its atoms further, towards 0.001 eV/Å, and then its cell if they moved, and any fall of over 0.5 meV per formula unit was kept. The cations are in one fixed quasi-random arrangement. Coordinations are Hoppe's effective ones, with their weighted bond lengths. The search for the tetragonal phase leans against forms in which Hf and Zr lose their eighth bond, and of two searches for a sevenfold phase, one that keeps it whole is preferred to one that half collapses. Two cells' levels are lined up by the mean electrostatic potential at their O atoms. There is no vibrational, surface or interface energy.", "known_errors": ["The checks against measurements give mean differences, for r²SCAN+rVV10 unless another method is named. Our marks were set beforehand. A value's is in brackets, and changes between compositions or stresses have to be within 50% of their size, with 80% going the right way.", "The polar phase's lattice constants, against measured ones of HfO2 with Ce, Y or Zr and of ZrO2: 0.6% off on 16 values (mark 1%). This met our marks.", "The HSE06 gap, against a film of Hf0.5Zr0.5O2: 6% too high on 1 value (mark 10%). This met our marks.", "The tetragonal phase's energy over the monoclinic's at 0 K, against the heats of that change in hot HfO2 and ZrO2: 28% too high on 2 values (mark 30%); the change is 98% off. This missed our marks.", "Whether the dopants with which one lab found a high remanent polarisation (Y, La, Sr, Ba, Nd, Sm and Er) favour polar over monoclinic HfO2, at 6.25%, more than those with a low one (Al, Ga, In, Mg, Co and Ni): 42 of 42 pairs go the right way. This met our marks. The order within either group wasn't tested.", "Which way HfO2's phases move with more Y, Sr, Ba, Mg or Ce, against experiment: 5 of 6 go the right way. This met our marks. The wrong one is Mg's.", "Other dopants weren't checked, nor the effects of vacancies or strain.", "VASP's r²SCAN+rVV10 differs by 6% on 23 energies (of 36 meV per formula unit on average).", "In undoped crystals, on 33 energies (of 47 meV per formula unit on average), the differences from the RPA are 6% for r²SCAN+rVV10, 33% for r²SCAN, 13% for PBEsol, 35% for LDA and 50% for HSE06.", "A doped cell's stress-free phases are searched twice, the second time harder. So a lower form may remain.", "Another quasi-random arrangement of the dopants changed 84 energies between phases by 24% on average, and 28 meV per formula unit at most."], "doubts": ["Some of these results are doubtful; see the notes after them."], "energy_over_the_polar_phase_meV_per_formula_unit": {"monoclinic (P2₁/c)": {"r²SCAN+rVV10": -58.5, "r²SCAN": -70.1, "PBEsol": -70.9, "LDA": -64.5, "HSE06": -78.7, "methods_agree_on_the_sign": "yes"}, "antipolar orthorhombic (Pbca)": {"r²SCAN+rVV10": 23.5, "r²SCAN": 35.2, "PBEsol": 20.2, "LDA": 11.8, "HSE06": 40.9, "methods_agree_on_the_sign": "yes"}, "tetragonal (P4₂/nmc)": {"r²SCAN+rVV10": -37.9, "r²SCAN": -36.8, "PBEsol": -34.5, "LDA": -37.7, "HSE06": -41.5, "methods_agree_on_the_sign": "yes"}, "non-polar orthorhombic (Pbcn)": {"r²SCAN+rVV10": -18.3, "r²SCAN": -48.5, "PBEsol": -16.4, "LDA": 27.9, "HSE06": -65.6, "methods_agree_on_the_sign": "no"}}, "lowest_of_these": {"r²SCAN+rVV10": "monoclinic", "r²SCAN": "monoclinic", "PBEsol": "monoclinic", "LDA": "monoclinic", "HSE06": "monoclinic"}, "r²SCAN+rVV10_over_the_polar_phase_in_two_other_quasi_random_arrangements_searched_once_meV_per_formula_unit": [{"monoclinic": -50.8, "antipolar": 21.9, "tetragonal": -8.9, "Pbcn": -4.3}, "no polar phase was found"], "changes": {"from": "HfO2, stress-free", "the monoclinic (P2₁/c) phase's energy over the polar phase's, in meV per formula unit": {"r²SCAN+rVV10": -14.3, "r²SCAN": -8.4, "PBEsol": -10.1, "LDA": -14.9, "HSE06": -9.4, "methods_agree_on_the_sign": "yes"}, "the antipolar orthorhombic (Pbca) phase's energy over the polar phase's, in meV per formula unit": {"r²SCAN+rVV10": 43.3, "r²SCAN": 51.2, "PBEsol": 36.9, "LDA": 30.4, "HSE06": 54.3, "methods_agree_on_the_sign": "yes"}, "the tetragonal (P4₂/nmc) phase's energy over the polar phase's, in meV per formula unit": {"r²SCAN+rVV10": -119.2, "r²SCAN": -119.5, "PBEsol": -109.8, "LDA": -106.0, "HSE06": -118.7, "methods_agree_on_the_sign": "yes"}, "the non-polar orthorhombic (Pbcn) phase's energy over the polar phase's, in meV per formula unit": {"r²SCAN+rVV10": -84.2, "r²SCAN": -68.9, "PBEsol": -79.0, "LDA": -95.1, "HSE06": -61.5, "methods_agree_on_the_sign": "yes"}, "the polar phase's gap, in eV": {"r²SCAN+rVV10": -2.93, "r²SCAN": -2.85, "PBEsol": -2.59, "LDA": -2.71, "HSE06": -3.1, "methods_agree_on_the_sign": "yes"}, "the polar phase's last filled and first empty levels, in eV": {"HSE06": [0.21, -2.9]}}, "phases": {"polar orthorhombic (Pca2₁)": {"search": "PET-MAD relaxed 51 starts, of which 19 kept this phase, and r²SCAN+rVV10 refined 3.", "r²SCAN+rVV10": {"a_b_c_A": [5.257, 4.97, 5.012], "volume_per_cation_site_A3": 32.74, "by_element": {"Al": {"coordination": 5.0, "bond_A": 1.92, "bader_charge_e": 2.59}, "Hf": {"coordination": 6.4, "bond_A": 2.114, "bader_charge_e": 2.73}, "Mo": {"coordination": 4.8, "bond_A": 1.863, "bader_charge_e": 2.85}, "O": {"coordination": 3.0, "bond_A": 2.062, "bader_charge_e": -1.36}}, "mean_anion_shifts_from_fluorite_A": {"tetragonal_along_a": 0.398, "polar_along_c": 0.192, "antipolar_along_c": 0.272}, "rms_shift_from_the_pure_phase_A": 0.21}, "r²SCAN": {"a_b_c_A": [5.295, 4.981, 5.028]}, "PBEsol": {"a_b_c_A": [5.249, 4.972, 5.011]}, "LDA": {"a_b_c_A": [5.171, 4.922, 4.96]}, "gap_eV": {"r²SCAN+rVV10": 2.05, "r²SCAN": 2.13, "PBEsol": 1.79, "LDA": 1.66, "HSE06": 3.04}}, "monoclinic (P2₁/c)": {"search": "PET-MAD relaxed 51 starts, of which 51 kept this phase, and r²SCAN+rVV10 refined 2.", "r²SCAN+rVV10": {"a_b_c_A": [5.296, 5.052, 5.077], "angles_deg": [90.0, 90.0, 98.6], "volume_per_cation_site_A3": 33.58, "by_element": {"Al": {"coordination": 4.9, "bond_A": 1.898, "bader_charge_e": 2.59}, "Hf": {"coordination": 6.5, "bond_A": 2.112, "bader_charge_e": 2.72}, "Mo": {"coordination": 5.2, "bond_A": 1.905, "bader_charge_e": 2.84}, "O": {"coordination": 3.1, "bond_A": 2.065, "bader_charge_e": -1.36}}}, "r²SCAN": {"a_b_c_A": [5.316, 5.068, 5.086], "angles_deg": [90.0, 90.0, 98.7]}, "PBEsol": {"a_b_c_A": [5.283, 5.052, 5.092], "angles_deg": [90.0, 90.0, 99.0]}, "LDA": {"a_b_c_A": [5.222, 5.004, 5.058], "angles_deg": [90.0, 90.0, 99.0]}, "gap_eV": {"r²SCAN+rVV10": 2.15, "r²SCAN": 2.19, "PBEsol": 1.84, "LDA": 1.8, "HSE06": 3.13}, "last_filled_and_first_empty_levels'_shifts_from_the_polar_phase_eV": {"HSE06": [0.09, 0.18]}}, "antipolar orthorhombic (Pbca)": {"search": "PET-MAD relaxed 51 starts, of which 51 kept this phase, and r²SCAN+rVV10 refined 2.", "r²SCAN+rVV10": {"a_b_c_A": [5.172, 4.948, 5.004], "volume_per_cation_site_A3": 32.02, "by_element": {"Al": {"coordination": 5.2, "bond_A": 1.951, "bader_charge_e": 2.59}, "Hf": {"coordination": 6.8, "bond_A": 2.126, "bader_charge_e": 2.73}, "Mo": {"coordination": 5.6, "bond_A": 1.926, "bader_charge_e": 2.84}, "O": {"coordination": 3.2, "bond_A": 2.083, "bader_charge_e": -1.36}}}, "r²SCAN": {"a_b_c_A": [5.184, 4.967, 5.021]}, "PBEsol": {"a_b_c_A": [5.171, 4.949, 5.003]}, "LDA": {"a_b_c_A": [5.128, 4.903, 4.958]}, "gap_eV": {"r²SCAN+rVV10": 2.1, "r²SCAN": 2.13, "PBEsol": 1.82, "LDA": 1.77, "HSE06": 3.09}, "last_filled_and_first_empty_levels'_shifts_from_the_polar_phase_eV": {"HSE06": [0.03, 0.09]}}, "tetragonal (P4₂/nmc)": {"search": "PET-MAD relaxed 67 starts, of which 67 kept this phase, and r²SCAN+rVV10 refined 6.", "r²SCAN+rVV10": {"a_b_c_A": [5.196, 5.002, 5.026], "volume_per_cation_site_A3": 32.65, "by_element": {"Al": {"coordination": 4.5, "bond_A": 1.847, "bader_charge_e": 2.59}, "Hf": {"coordination": 6.4, "bond_A": 2.121, "bader_charge_e": 2.73}, "Mo": {"coordination": 4.9, "bond_A": 1.873, "bader_charge_e": 2.85}, "O": {"coordination": 2.9, "bond_A": 2.053, "bader_charge_e": -1.36}}, "rms_shift_from_the_pure_phase_A": 0.34, "share_of_Hf_and_Zr_with_eight_bonds_of_those_that_vacancies_allow": 0.5}, "r²SCAN": {"a_b_c_A": [5.223, 5.015, 5.04]}, "PBEsol": {"a_b_c_A": [5.191, 5.006, 5.028]}, "LDA": {"a_b_c_A": [5.128, 4.964, 4.984]}, "gap_eV": {"r²SCAN+rVV10": 2.45, "r²SCAN": 2.46, "PBEsol": 2.19, "LDA": 2.19, "HSE06": 3.45}, "last_filled_and_first_empty_levels'_shifts_from_the_polar_phase_eV": {"HSE06": [-0.14, 0.28]}}, "non-polar orthorhombic (Pbcn)": {"search": "PET-MAD relaxed 51 starts, of which 51 kept this phase, and r²SCAN+rVV10 refined 2.", "r²SCAN+rVV10": {"a_b_c_A": [5.651, 4.838, 5.124], "volume_per_cation_site_A3": 35.02, "by_element": {"Al": {"coordination": 5.4, "bond_A": 1.934, "bader_charge_e": 2.6}, "Hf": {"coordination": 5.7, "bond_A": 2.072, "bader_charge_e": 2.73}, "Mo": {"coordination": 5.0, "bond_A": 1.872, "bader_charge_e": 2.88}, "O": {"coordination": 2.7, "bond_A": 2.03, "bader_charge_e": -1.36}}}, "r²SCAN": {"a_b_c_A": [5.684, 4.841, 5.142]}, "PBEsol": {"a_b_c_A": [5.658, 4.84, 5.126]}, "LDA": {"a_b_c_A": [5.572, 4.819, 5.07]}, "gap_eV": {"r²SCAN+rVV10": 2.2, "r²SCAN": 2.22, "PBEsol": 1.98, "LDA": 1.95, "HSE06": 3.18}, "last_filled_and_first_empty_levels'_shifts_from_the_polar_phase_eV": {"HSE06": [-0.08, 0.07]}}}, "r²SCAN+rVV10_structure_of_the_polar_phase": {"cell_A": [[10.515, 0.0, 0.0], [0.0, 9.941, 0.0], [0.0, 0.0, 10.024]], "fractional_positions": {"Al": "0.0257 0.9949 0.0031; 0.5364 0.5078 0.5134; 0.4812 0.7616 0.7683; 0.7231 0.5014 0.2693", "Hf": "0.0127 0.0063 0.4992; 0.9769 0.2412 0.2425; 0.9845 0.2377 0.7540; 0.0204 0.5144 0.9906; 0.0034 0.5065 0.5014; 0.9840 0.7495 0.2503; 0.9821 0.7490 0.7498; 0.2292 0.0070 0.2495; 0.2346 0.9981 0.7559; 0.2595 0.2462 0.9932; 0.2612 0.2328 0.5043; 0.2415 0.5117 0.7337; 0.2760 0.7444 0.9894; 0.2683 0.7341 0.4987; 0.5163 0.0133 0.0023; 0.5124 0.9927 0.5085; 0.4837 0.2441 0.7484; 0.5239 0.5178 0.9801; 0.4899 0.7397 0.2444; 0.7374 0.0070 0.2417; 0.7332 0.0042 0.7533; 0.7667 0.2495 0.9997; 0.7659 0.2463 0.5016; 0.7334 0.5144 0.7409; 0.7710 0.7413 0.0006; 0.7569 0.7371 0.4911", "Mo": "0.2175 0.5013 0.2548; 0.4912 0.2465 0.2663", "O": "0.1472 0.1580 0.1349; 0.1082 0.1451 0.3790; 0.1378 0.1390 0.6306; 0.1023 0.1330 0.8856; 0.0632 0.4163 0.1782; 0.1833 0.4073 0.4143; 0.0714 0.4051 0.6683; 0.1847 0.4106 0.9151; 0.1609 0.6329 0.1275; 0.0991 0.6334 0.3722; 0.1320 0.6443 0.6203; 0.1218 0.6499 0.8715; 0.0666 0.9127 0.1662; 0.1759 0.9004 0.4164; 0.0738 0.9056 0.6704; 0.1776 0.9077 0.9299; 0.4012 0.1426 0.1366; 0.3613 0.1067 0.3762; 0.3840 0.1014 0.6268; 0.3576 0.1092 0.8818; 0.3085 0.3758 0.1725; 0.4323 0.3432 0.4103; 0.3163 0.3351 0.6730; 0.4290 0.3499 0.9220; 0.4126 0.6295 0.0960; 0.3324 0.6166 0.3280; 0.3789 0.5773 0.5751; 0.3783 0.6176 0.8443; 0.3255 0.8593 0.1608; 0.4270 0.8360 0.4196; 0.3253 0.8293 0.6757; 0.4304 0.8548 0.9140; 0.6427 0.1443 0.1250; 0.6028 0.1439 0.3682; 0.6359 0.1354 0.6198; 0.6053 0.1452 0.8747; 0.5510 0.3836 0.1748; 0.6729 0.4027 0.4209; 0.5682 0.4029 0.6655; 0.6822 0.4107 0.9146; 0.6603 0.6117 0.1243; 0.5934 0.6235 0.3695; 0.6350 0.6316 0.6100; 0.6157 0.6613 0.8626; 0.5709 0.9059 0.1721; 0.6752 0.9072 0.4193; 0.5659 0.8937 0.6786; 0.6817 0.9149 0.9346; 0.8972 0.1050 0.1079; 0.8579 0.1090 0.3679; 0.8883 0.1068 0.6204; 0.8461 0.1288 0.8597; 0.8104 0.3560 0.1814; 0.9319 0.3393 0.4237; 0.8231 0.3493 0.6686; 0.9349 0.3479 0.9280; 0.9153 0.6333 0.1059; 0.8457 0.6028 0.3584; 0.8828 0.6118 0.6177; 0.8673 0.6096 0.8675; 0.8155 0.8405 0.1784; 0.9253 0.8415 0.4259; 0.8164 0.8417 0.6706; 0.9306 0.8626 0.9191"}}, "notes_on_the_results": {"doubts": ["The cell that is listed as tetragonal is so only on average. It has distorted with the cell's own period, and only 50% of the Hf and Zr that could have eight bonds keep them. An undistorted tetragonal phase would lie higher."]}, "run_times": ["one phase's search with PET-MAD, and its r²SCAN+rVV10 relaxations in our DFT code, 20 runs (96 atoms): 144 to 853 s each on 8 vCPUs (AMD EPYC, AMD EPYC 9755, Intel Xeon, Intel Xeon 6975P-C).", "tighter r²SCAN+rVV10 relaxations of the phases in our DFT code, 14 runs (96 atoms): 76 to 134 s each on 8 vCPUs (AMD EPYC 9755, Intel Xeon 6975P-C).", "r²SCAN+rVV10 single points in our DFT code, with a search for lower electronic states and Bader charges (96 atoms): 2,553 s on 8 vCPUs (Intel Xeon 6975P-C).", "the phases, bands and saddle relaxed again in r²SCAN, in our DFT code, with steps from PET-MAD (96 atoms): 2,073 s on 8 vCPUs (AMD EPYC 9755).", "tighter r²SCAN relaxations of the phases in our DFT code (96 atoms): 334 s on 8 vCPUs (AMD EPYC 9755).", "r²SCAN single points in our DFT code, with a search for lower electronic states (96 atoms): 698 s on 8 vCPUs (AMD EPYC 9755).", "the phases, bands and saddle relaxed again in PBEsol, in our DFT code, with steps from PET-MAD (96 atoms): 1,501 s on 8 vCPUs (AMD EPYC 9755).", "tighter PBEsol relaxations of the phases in our DFT code (96 atoms): 304 s on 8 vCPUs (AMD EPYC 9755).", "PBEsol single points in our DFT code, with a search for lower electronic states (96 atoms): 267 s on 8 vCPUs (AMD EPYC 9755).", "the phases, bands and saddle relaxed again in LDA, in our DFT code, with steps from PET-MAD (96 atoms): 3,437 s on 8 vCPUs (AMD EPYC 9755).", "tighter LDA relaxations of the phases in our DFT code (96 atoms): 204 s on 8 vCPUs (AMD EPYC 9755).", "LDA single points in our DFT code, with a search for lower electronic states (96 atoms): 230 s on 8 vCPUs (AMD EPYC 9755).", "HSE06 single points in our DFT code, with a search for lower electronic states, 3 runs (96 atoms): 31 to 77 s each on one H100.", "r²SCAN+rVV10 single points in our DFT code, with a search for lower electronic states (96 atoms): 376 s on 8 vCPUs (AMD EPYC 9755)."]}